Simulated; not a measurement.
{"formula": "GeTa3(PO4)6", "space_group": "R3", "property": "band gap and magnetic moments under pressure", "method": {"name": "r²SCAN, from cells of slightly less and more volume with the shape and atoms relaxed, at 0 K", "program": "dft", "known_error": "In our tests of r²SCAN on nine mostly stiff crystals without moments, the gap's dE/d ln V was on average 1.0 eV from the measured one and its dE/dP 7 meV per GPa, though a soft crystal's error per GPa can be many times that, and those tests say nothing of a magnet's slopes."}, "notes": ["The slopes leave out spin–orbit coupling, which can change them.", "The remaining notes are on the crystal's structure and ground state.", "The magnetic orders were compared without spin–orbit coupling, which is strong on Ta, and can change which is lowest.", "r²SCAN can choose the wrong magnetic order, or give one to a crystal that really has none."], "caution": "The crystal's structure or ground state is in some doubt; see the notes after the results.", "structure": {"cell": {"a": 8.588, "c": 21.866}, "sites": [["Ge", "3a", 0, 0, -0.0011], ["Ta", "3a", 0, 0, 0.2154], ["Ta", "3a", 0, 0, 0.4975], ["Ta", "3a", 0, 0, 0.712], ["P", "9b", 0.0097, 0.7293, 0.1015], ["P", "9b", 0.0154, 0.2994, 0.6067], ["O", "9b", -0.0057, 0.1881, 0.2636], ["O", "9b", 0.0286, 0.2033, 0.5491], ["O", "9b", 0.049, 0.8307, 0.76], ["O", "9b", 0.0605, 0.8574, 0.0473], ["O", "9b", 0.1646, 0.6918, 0.1106], ["O", "9b", 0.1595, 0.4557, 0.328], ["O", "9b", 0.1561, 0.6746, 0.8274], ["O", "9b", 0.1942, 0.4711, 0.6146]], "relaxed_in": "r²SCAN", "starting_structure": "a guess, made by putting other elements into another crystal's structure, and relaxing or resizing it with learned potentials"}, "values": {"gap_slope_with_pressure_meV_per_GPa": 38.2, "gap_slope_with_log_volume_eV": -2.46, "least_direct_gap_slope_with_log_volume_eV": -2.42, "log_moment_slope_with_log_volume": null, "hydrostatic_bulk_modulus_GPa": 64.6}, "ground_state": {"method": "r²SCAN", "program": "dft", "energy_above_hull_meV_per_atom": 7, "band_gap_eV": 0.18, "band_gap_with_spin_orbit_eV": 0.14, "magnetic_order": "ferromagnetic"}, "notes_on_the_results": {"notes": ["With 1% less and more volume (steps of 0.01 in ln V), and the shape and atoms relaxed, in the same magnetic order, the pressure changes by +0.62 and −0.67 GPa, which is a bulk modulus of 64.6 GPa. Each 1% of volume changes a by 0.21% and c by 0.59%.", "The r²SCAN gap changes by +24 meV when squeezed and by −25 meV when stretched, so dE/d ln V is −2.46 eV and dE/dP is 38.2 meV per GPa.", "The least direct gap changes by +24 meV when squeezed and by −24 meV when stretched, so its dE/d ln V is −2.42 eV and its dE/dP is 37.5 meV per GPa.", "The moments are too weak for a slope, at 0.032 μB per atom. From the squeezed cell to the stretched one, the integral of the spin density's size is 0.032, 0.032 and 0.032 μB per atom.", "The remaining notes are on the crystal's structure and ground state.", "Without a U, the gap in r²SCAN of a compound with moments on an open d shell can be several times too narrow."]}, "run_times": {"this_property": ["r²SCAN relaxation in a fixed cell, 7 runs (34 atoms, 98 k-points, spin-polarised): from 69 s (4 steps) to 3.1 min (10 steps) on 16 vCPUs (AMD EPYC), summing to 12 min.", "r²SCAN single point with band energies, 3 runs (34 atoms, 98 k-points, spin-polarised): from 87 s to 1.8 min (both of those: bands at 72 k-points) on 16 vCPUs (AMD EPYC), summing to 4.8 min.", "Together these used 4.5 vCPU-hours."]}}